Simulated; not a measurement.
{"formula": "EuY2F8", "space_group": "Cm", "property": "magnetic ordering temperature, exchange couplings and magnons", "method": {"name": "r²SCAN+U (U = 5.4 eV on Eu) linear response, with a classical Monte Carlo", "program": "The DFT code and UppASD 6.0.2", "known_error": "It gave 0.5 to 2.9 times the measured one, and came within a quarter for none."}, "notes": ["These values belong to the calculated collinear order, which may well not be the real one, and another order would have others.", "The spins are turned slightly, with all the electrons free to relax, and the energy is mapped on E = −Σ J e·e over pairs of unit vectors, so a positive J favours parallel spins.", "The Curie–Weiss temperature is much rougher than an ordering temperature, and can have the wrong sign where couplings compete.", "A coupling's neighbours are the number of such pairs that an atom of its first site has, on average.", "With the same couplings, quantum spins S would have mean-field and Curie–Weiss temperatures (S + 1)/S times as large as these classical ones.", "The model leaves out the spins' dipolar energy, which matters where they order at a few kelvin.", "With a U the couplings and magnons may still be too strong. Classical spins order too low, which can hide that in the temperature.", "The remaining notes are on the crystal's structure and ground state.", "r²SCAN can make the volume of a compound of divalent Eu 5% too small.", "r²SCAN puts europium's filled 4f states too high, so the real gap may be much wider than r²SCAN's.", "r²SCAN can choose the wrong magnetic order, or give one to a crystal that really has none."], "caution": "The crystal's structure or ground state is in some doubt; see the notes after the results.", "structure": {"cell": {"a": 6.903, "b": 10.259, "c": 4.215, "beta": 101.96}, "sites": [["Eu", "2a", 0, 0, 0], ["Y", "4b", 0.0031, 0.322, 0.4538], ["F", "2a", 0.3842, 0, 0.1611], ["F", "2a", 0.6243, 0, 0.7458], ["F", "4b", 0.0002, 0.2479, 0.9513], ["F", "4b", 0.1906, 0.1358, 0.5185], ["F", "4b", 0.3123, 0.364, 0.3749]], "relaxed_in": "r²SCAN", "starting_structure": "a calculated one from the Alexandria database"}, "values": {"curie_temperature_K": 0.18, "mean_field_temperature_K": 0.65, "curie_weiss_temperature_K": 0.65, "model_keeps_the_order": true, "magnon_bandwidth_meV": 0.095, "mean_spins_with_what_they_induce_μB": {"Eu": 7.0}, "chief_couplings": [{"pair": "Eu–Eu", "distance_Å": 4.21, "neighbours": 2, "J_meV": 0.08}]}, "ground_state": {"method": "r²SCAN", "program": "dft", "energy_above_hull_meV_per_atom": 13, "magnetic_order": "ferromagnetic", "kind_of_order_is_decided_in_this_method": false}, "notes_on_the_results": {"notes": ["Europium's couplings are weak, so they can be sensitive to the PAW data, to the U, and to the orbitals on which that acts, which here are orthogonalised pseudo-atomic ones.", "In this calculation it is an insulator.", "All of one atom's couplings add up to: Eu +0.17 meV. The model fades them out between 7 and 14 Å, and each sum is of the faded ones, though the chief couplings are given whole.", "In the model this order is stable against every small turn, so no spiral, canting or other order lies lower.", "The magnons are from linear spin-wave theory without anisotropy, and the long waves' energy doesn't go as the square of their wavevector, so no stiffness is given for them.", "The response is on a k-mesh of 147 points, with a smearing of 0.05 eV.", "The remaining notes are on the crystal's structure and ground state.", "The magnetic order is undecided, since the lowest states are too close to rank with confidence.", "The gap depends on the order: in r²SCAN and on the same k-points, another state, with opposed spins and no net moment, has a gap that is 0.05 eV wider."]}, "run_times": {"this_property": ["r²SCAN+U single point (11 atoms, 120 k-points, spin-polarised, light settings): 34 s on 4 vCPUs (Intel Xeon).", "r²SCAN+U single point with exchange couplings (11 atoms, 147 k-points, spin-polarised): 20 min on 4 vCPUs (Intel Xeon).", "UppASD, classical Heisenberg Monte Carlo temperature scan with the model's ground state and spin waves (1 spin and 42 couplings per cell, supercells of some thousands of spins): 2.2 min on 2 vCPUs (AMD EPYC).", "Together these used 86 vCPU-minutes."]}}